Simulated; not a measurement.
{"formula": "Sn4TeSe4", "space_group": "I4/m", "property": "Bader charges", "method": {"name": "r²SCAN+rVV10, with Bader's analysis of the density", "program": "our DFT code", "known_error": "In our tests on over 100 crystals, our DFT code's and VASP's mean charges of an element differed by 0.01 e in the median, and by about 0.3 e at most, in perchlorates, where our DFT code's match a calculation with all the electrons."}, "notes": ["A Bader charge is not an oxidation state: in a salt it's usually smaller, and in an alloy it also counts how the atoms share the space.", "Our own script averages the atoms' charges, and gives any maximum of the density on a bond between two like atoms of a non-metal or metalloid to those atoms.", "Electrons between the atoms, as in an electride, count as an atom's unless the density has a maximum there.", "The values leave out spin–orbit coupling."], "structure": {"cell": {"a": 9.368, "c": 5.8}, "sites": [["Sn", "8h", 0.0964, 0.3041, 0], ["Te", "2a", 0, 0, 0], ["Se", "8h", 0.1893, 0.6035, 0]], "relaxed_in": "r²SCAN+rVV10", "starting_structure": "a calculated one from the Alexandria database"}, "values": {"mean_charges_e": {"Sn": 0.96, "Te": -0.58, "Se": -0.81}, "mean_basin_volumes_Å3": {"Sn": 22.0, "Te": 42.4, "Se": 31.0}}, "ground_state": {"method": "r²SCAN+rVV10", "program": "our DFT code", "energy_above_hull_meV_per_atom": 61, "magnetic_order": "none"}, "run_times": {"this_property": ["Our DFT code, r²SCAN+rVV10 single point with Bader charges (9 atoms, 360 k-points): 15 s on 16 vCPUs (AMD EPYC)."]}}